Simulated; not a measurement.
{"material": "amorphous SiO₂/largely crystalline HfO₂ with an oxide layer of 75% W and 25% Lu", "family": "dipole layers between amorphous silica and largely crystalline hafnia", "design": {"dopant": "Lu", "codopant": "W", "share": 75}, "added_cations_1e14_per_cm2": {"Lu": 1.81, "W": 5.44}, "method": "Learned potentials made this structure. NEP89 quenched the two films, and PET-MAD relaxed them, and then, with every mass set to 25 u, melted the middle of the stack at 5000 K, held it at 3200 K for 4.5 ps, cooled it to 1400 K in 9 ps and then to 100 K, and relaxed it. r²SCAN at 500 eV (PAW, Γ point, dipole correction) then relaxed it for up to 12 steps, towards 0.12 eV/Å. Atoms tagged 0 stayed where the potentials put them, and those tagged 2 moved as one body. The undoped stacks' and crystalline oxides' values were calculated beforehand in the DFT code, with the same PAW files. A threshold shift is the vacuum step of a blank, which is the same stack with a layer of HfO₂, less this stack's.", "check_against_measurements": "This method missed its check: for six elements, differences between mean shifts were 0.32 V off, where 0.25 was allowed and predicting no change gives 0.44. That supports a large change's direction, and not its size. The other quantities are unchecked. No measured shift was compared for Lu. No measured shift was compared for W.", "limits": "There is no silicon channel, gate metal or fixed charge, and the layer was put at the interface by hand. The potentials have no explicit long-range electrostatics. PET-MAD's energies favour large dipoles more than r²SCAN's do, so it probably exaggerates differences between layers. The slab's free faces can set its gap. The melt's height is fixed by an assumed volume for each oxide, which the added thickness mostly repeats.", "note": "This is one small glass. Its step scatters from glass to glass by 0.6 to 1.2 V, depending on the layer, so only the mean of many is a prediction. A state's shares are as the DFT code divides it among the atoms, and another division would give other shares.", "zero_of_the_shifts": "The blank only adds HfO₂ to HfO₂, which should shift nothing, yet its vacuum step lies 0.26 ± 0.05 V from that of the stack with no layer, for an unknown cause. So the zero of these shifts is unsure by about that much, and those from the blank were mostly more negative than the measured ones. This layer's mean shift is negative from the blank and positive from the stack with no layer, so the calculation doesn't show which way it moves a threshold.", "threshold_shift_of_all_cells_V": {"mean": -0.038, "standard_error": 0.074, "cells": 126, "mean_from_the_stack_with_no_layer": 0.243}, "r2SCAN": {"vacuum_step_hafnia_less_silica_eV": -1.062, "slab_gap_eV": 3.065, "highest_filled_state_shares": {"Si": 0.01, "O": 0.93, "Hf": 0.02, "W": 0.0, "Lu": 0.03}, "lowest_empty_state_shares": {"Si": 0.0, "O": 0.39, "Hf": 0.09, "W": 0.52, "Lu": 0.0}, "threshold_shift_V": -0.099, "largest_force_left_eV_per_angstrom": 0.806, "dopants": {"Lu": {"effective_coordination_number": 5.13, "oxygen_bond_angstrom": 2.188, "share_of_its_oxygens_on_Si": 0.45, "share_of_its_oxygens_on_Hf": 0.55}, "W": {"effective_coordination_number": 4.49, "oxygen_bond_angstrom": 1.83, "share_of_its_oxygens_on_Si": 0.15, "share_of_its_oxygens_on_Hf": 0.59}}, "Si_O_Si_bridges": 42, "oxygens_on_one_Si": 12, "O_O_bonds": 0}, "structure_from_the_learned_potentials": {"cell_angstrom": [10.5, 10.5, 31.0], "elements": "Si Si O O Si O Si O Si Si O O O O O O Si O O Si O O Si O O O O O Si O O O O Si O O Si Si O O Si O Si Si O O Si Si O O O O O O Si O O O O O O O Si O O Si O Si Si O O Si O O O O O O Hf O Hf O O O Hf O O O O O O O Hf O O Hf O O O Hf O Hf Hf Hf Hf O Hf O Hf Hf O Hf O O O O O Hf O O Hf Hf O O Hf Hf O O O O O O O O O Hf Hf O O O Hf O Hf Hf O O O O O O O O W O W O O Lu O O O O O O W O O W W O W Lu O", "tags": "01010000111000011101111001001111111001100001110001010110001110011110111022211112211121111122122211112122122121122121211221212111121112221121111211111111111111111111111111111", "positions_angstrom": [[4.026, 0.804, 6.319], [7.532, 4.123, 13.079], [7.85, 9.579, 5.473], [3.977, 3.791, 10.81], [6.425, 9.243, 6.23], [7.815, 1.216, 8.686], [9.622, 6.257, 6.148], [5.628, 2.714, 8.966], [1.443, 7.312, 10.648], [0.578, 0.766, 11.165], [8.927, 3.927, 12.203], [0.784, 2.546, 5.628], [5.471, 4.987, 5.679], [0.204, 5.222, 5.447], [9.85, 6.064, 7.766], [4.218, 1.09, 10.725], [6.948, 2.094, 9.67], [1.426, 0.054, 9.961], [6.724, 6.075, 7.74], [5.291, 5.628, 8.502], [10.218, 4.452, 9.856], [4.312, 5.859, 14.289], [9.342, 3.43, 10.725], [9.876, 7.841, 5.801], [8.093, 5.905, 5.638], [3.277, 9.625, 13.424], [2.8, 4.302, 5.567], [1.184, 4.244, 7.64], [5.102, 4.924, 11.213], [5.515, 8.498, 14.461], [1.55, 6.132, 9.525], [2.676, 2.168, 9.109], [4.855, 0.428, 15.278], [4.11, 2.48, 9.828], [4.557, 7.046, 8.889], [3.598, 0.368, 7.852], [8.024, 10.09, 8.596], [4.322, 7.72, 10.372], [5.194, 9.075, 10.716], [4.524, 2.376, 6.162], [1.084, 0.961, 5.931], [5.212, 10.276, 5.846], [9.383, 9.387, 6.042], [5.395, 0.122, 11.291], [7.908, 3.306, 10.021], [2.647, 4.975, 19.285], [1.238, 4.073, 6.028], [2.177, 0.593, 8.641], [4.113, 4.438, 7.82], [1.992, 3.836, 13.247], [6.049, 7.687, 5.832], [2.772, 8.217, 10.378], [2.629, 0.649, 5.45], [6.687, 1.008, 10.853], [6.409, 3.74, 17.054], [6.734, 9.429, 7.832], [9.28, 9.691, 7.648], [1.032, 0.646, 7.519], [7.339, 2.908, 14.086], [10.098, 1.968, 10.743], [5.945, 5.114, 9.858], [10.432, 10.447, 5.349], [4.257, 4.004, 6.262], [2.536, 10.367, 21.046], [6.117, 4.278, 12.259], [9.368, 8.775, 11.116], [8.327, 9.416, 10.054], [0.467, 5.274, 8.66], [4.746, 9.826, 14.07], [10.498, 7.956, 10.293], [5.607, 0.084, 12.888], [6.55, 6.152, 6.145], [5.342, 9.893, 24.839], [7.808, 8.474, 23.496], [2.793, 10.016, 24.952], [10.418, 2.641, 14.515], [4.108, 3.228, 21.007], [0.001, 0.865, 22.805], [3.758, 1.377, 16.886], [10.316, 10.044, 24.995], [9.644, 1.47, 24.642], [2.919, 10.151, 17.144], [10.463, 8.244, 22.85], [0.282, 8.937, 16.972], [9.411, 4.807, 24.509], [1.487, 7.165, 12.302], [4.258, 7.358, 16.804], [2.63, 8.216, 19.178], [5.333, 9.627, 20.021], [10.452, 5.059, 22.8], [2.904, 6.674, 24.88], [7.832, 4.622, 23.325], [2.351, 1.651, 20.104], [0.408, 3.133, 24.788], [8.277, 6.499, 24.97], [6.564, 10.078, 23.269], [8.534, 0.675, 19.029], [7.722, 8.511, 19.312], [5.095, 5.298, 22.783], [1.471, 8.883, 13.573], [5.372, 1.418, 23.033], [3.79, 8.684, 20.798], [4.047, 8.356, 24.39], [1.737, 3.129, 23.263], [5.544, 6.745, 15.448], [2.56, 8.383, 22.976], [1.449, 10.08, 23.346], [7.853, 7.437, 15.438], [4.099, 1.17, 24.643], [9.353, 1.327, 21.045], [1.99, 6.575, 21.275], [9.469, 8.149, 24.547], [0.217, 6.559, 24.851], [5.121, 8.645, 22.621], [2.638, 4.921, 23.035], [9.11, 2.79, 22.372], [5.625, 1.86, 25.651], [3.617, 5.3, 21.105], [6.721, 3.864, 21.03], [8.495, 3.079, 25.351], [6.773, 6.448, 23.452], [8.776, 4.599, 21.35], [7.883, 0.989, 23.921], [4.288, 1.648, 19.016], [4.167, 5.057, 24.544], [8.814, 8.16, 21.024], [4.586, 6.832, 20.587], [8.131, 10.082, 21.448], [6.599, 1.321, 20.35], [3.323, 3.134, 24.713], [10.45, 8.64, 20.103], [0.035, 4.055, 17.751], [6.448, 5.168, 16.415], [5.396, 6.886, 24.826], [2.577, 1.265, 23.121], [1.531, 6.584, 23.282], [9.478, 2.328, 18.134], [0.396, 1.366, 19.672], [5.855, 4.412, 25.331], [1.595, 3.029, 21.302], [2.542, 8.206, 17.103], [2.393, 4.708, 16.086], [0.928, 7.029, 19.618], [6.684, 2.927, 24.411], [6.366, 10.472, 17.611], [4.486, 6.45, 11.44], [8.976, 3.144, 19.912], [8.414, 10.432, 15.665], [1.299, 6.451, 17.703], [1.57, 1.274, 12.329], [5.851, 3.873, 18.609], [7.704, 5.651, 13.642], [5.621, 2.811, 20.082], [7.743, 6.538, 21.66], [1.777, 4.488, 17.712], [10.276, 6.076, 14.446], [7.799, 2.823, 17.078], [2.284, 5.768, 14.143], [2.036, 7.783, 15.062], [2.318, 2.697, 17.993], [9.997, 8.696, 14.361], [10.484, 1.155, 16.845], [8.693, 7.866, 12.269], [5.383, 2.642, 16.429], [8.894, 7.081, 14.073], [10.284, 9.978, 11.843], [2.635, 2.076, 15.322], [6.932, 10.14, 19.211], [10.176, 10.159, 15.858], [9.792, 6.048, 20.266], [1.487, 2.284, 13.946], [6.844, 1.373, 15.349], [0.964, 0.151, 14.591]]}, "structure_after_r2SCAN": {"cell_angstrom": [10.5, 10.5, 31.0], "elements": "Si Si O O Si O Si O Si Si O O O O O O Si O O Si O O Si O O O O O Si O O O O Si O O Si Si O O Si O Si Si O O Si Si O O O O O O Si O O O O O O O Si O O Si O Si Si O O Si O O O O O O Hf O Hf O O O Hf O O O O O O O Hf O O Hf O O O Hf O Hf Hf Hf Hf O Hf O Hf Hf O Hf O O O O O Hf O O Hf Hf O O Hf Hf O O O O O O O O O Hf Hf O O O Hf O Hf Hf O O O O O O O O W O W O O Lu O O O O O O W O O W W O W Lu O", "tags": "01010000111000011101111001001111111001100001110001010110001110011110111022211112211121111122122211112122122121122121211221212111121112221121111211111111111111111111111111111", "positions_angstrom": [[4.026, 0.804, 6.319], [7.54, 4.15, 13.022], [7.85, 9.579, 5.473], [3.967, 3.783, 10.794], [6.425, 9.243, 6.23], [7.815, 1.216, 8.686], [9.622, 6.257, 6.148], [5.628, 2.714, 8.966], [1.39, 7.348, 10.663], [0.556, 0.779, 11.195], [8.946, 3.949, 12.168], [0.784, 2.546, 5.628], [5.471, 4.987, 5.679], [0.204, 5.222, 5.447], [9.85, 6.064, 7.766], [4.175, 1.074, 10.654], [6.935, 2.083, 9.667], [1.442, 0.1, 9.998], [6.724, 6.075, 7.74], [5.283, 5.627, 8.488], [10.206, 4.42, 9.815], [4.038, 5.974, 14.398], [9.334, 3.419, 10.698], [9.876, 7.841, 5.801], [8.093, 5.905, 5.638], [3.085, 9.767, 13.474], [2.8, 4.302, 5.567], [1.184, 4.244, 7.64], [5.077, 4.929, 11.194], [5.297, 8.562, 14.468], [1.51, 6.135, 9.572], [2.666, 2.19, 9.062], [4.796, 0.566, 15.137], [4.097, 2.488, 9.794], [4.514, 7.03, 8.852], [3.598, 0.368, 7.852], [8.024, 10.09, 8.596], [4.277, 7.704, 10.333], [5.165, 9.057, 10.622], [4.524, 2.376, 6.162], [1.084, 0.961, 5.931], [5.212, 10.276, 5.846], [9.383, 9.387, 6.042], [5.343, 0.096, 11.207], [7.884, 3.296, 10.031], [2.494, 5.182, 19.001], [1.238, 4.073, 6.028], [2.177, 0.593, 8.641], [4.113, 4.438, 7.82], [1.886, 3.822, 13.303], [6.049, 7.687, 5.832], [2.735, 8.217, 10.369], [2.629, 0.649, 5.45], [6.648, 0.992, 10.833], [6.187, 3.909, 16.879], [6.734, 9.429, 7.832], [9.28, 9.691, 7.648], [1.032, 0.646, 7.519], [7.364, 2.921, 14.001], [10.074, 1.951, 10.716], [5.93, 5.125, 9.848], [10.432, 10.447, 5.349], [4.257, 4.004, 6.262], [1.85, 10.878, 20.942], [6.103, 4.31, 12.244], [9.331, 8.786, 11.114], [8.293, 9.432, 10.06], [0.467, 5.274, 8.66], [4.602, 9.908, 14.006], [10.451, 7.983, 10.262], [5.493, 0.031, 12.794], [6.55, 6.152, 6.145], [4.5, 10.463, 24.648], [6.966, 9.044, 23.305], [1.951, 10.587, 24.761], [10.298, 2.771, 14.644], [3.446, 3.674, 20.89], [-0.822, 1.454, 22.638], [3.77, 1.37, 16.793], [9.474, 10.615, 24.804], [8.802, 2.04, 24.451], [2.803, 10.196, 16.924], [9.62, 8.807, 22.673], [-0.159, 8.99, 17.244], [8.569, 5.378, 24.318], [1.376, 7.266, 12.325], [4.138, 7.441, 16.976], [2.001, 8.733, 19.048], [4.682, 10.239, 19.978], [9.616, 5.657, 22.611], [2.062, 7.244, 24.689], [6.99, 5.192, 23.134], [1.697, 2.244, 20.099], [-0.434, 3.703, 24.598], [7.435, 7.07, 24.779], [5.722, 10.648, 23.078], [7.902, 1.164, 18.979], [7.026, 9.022, 19.192], [4.277, 5.792, 22.616], [1.269, 9.034, 13.646], [4.53, 1.988, 22.842], [3.101, 9.25, 20.668], [3.205, 8.926, 24.2], [0.895, 3.699, 23.072], [5.315, 6.861, 15.494], [1.718, 8.954, 22.785], [0.607, 10.65, 23.155], [7.694, 7.494, 15.412], [3.257, 1.74, 24.452], [8.471, 1.928, 20.967], [1.099, 7.049, 20.972], [8.627, 8.719, 24.356], [-0.625, 7.13, 24.66], [4.323, 9.164, 22.477], [1.796, 5.492, 22.844], [8.318, 3.412, 22.293], [4.783, 2.43, 25.46], [2.778, 5.774, 20.92], [5.989, 4.527, 20.782], [7.653, 3.65, 25.16], [5.931, 7.018, 23.262], [8.011, 5.206, 21.147], [7.041, 1.56, 23.73], [3.679, 2.207, 18.792], [3.325, 5.627, 24.354], [8.121, 8.665, 20.927], [3.742, 7.351, 20.54], [7.239, 10.593, 21.281], [5.983, 1.955, 20.286], [2.482, 3.704, 24.523], [9.713, 9.371, 20.062], [-0.607, 4.662, 17.605], [6.374, 5.303, 16.195], [4.554, 7.456, 24.636], [1.735, 1.836, 22.931], [0.689, 7.154, 23.091], [9.296, 2.782, 18.153], [-0.322, 1.839, 19.865], [5.014, 4.983, 25.14], [0.94, 3.786, 21.083], [2.415, 8.28, 17.073], [1.959, 4.8, 16.065], [0.127, 7.814, 19.31], [5.843, 3.497, 24.22], [5.703, 11.016, 17.58], [4.448, 6.449, 11.416], [8.373, 3.706, 19.78], [8.133, 10.392, 15.694], [0.957, 6.731, 17.725], [1.413, 1.28, 12.459], [5.461, 4.197, 18.331], [7.718, 5.671, 13.581], [4.945, 3.37, 19.878], [6.967, 7.086, 21.505], [1.242, 4.854, 17.672], [10.187, 6.164, 14.514], [7.555, 2.98, 16.996], [2.016, 5.824, 14.114], [1.849, 7.883, 15.101], [1.214, 3.026, 18.202], [9.845, 8.772, 14.468], [10.015, 1.212, 16.989], [8.651, 7.913, 12.283], [5.175, 2.856, 16.18], [8.778, 7.132, 14.097], [10.252, 9.977, 11.849], [2.458, 2.182, 15.492], [6.343, 10.677, 19.212], [9.874, 10.209, 16.014], [9.003, 6.796, 20.072], [1.339, 2.32, 14.078], [6.758, 1.534, 15.351], [0.732, 0.23, 14.782]]}, "run_times": ["melt and quench of 2 cells with the learned potential PET-MAD, 64 runs (173 atoms): 2,756 to 6,761 s each on 4 vCPUs (AMD EPYC, Intel Xeon).", "r²SCAN relaxation, 127 runs (173 atoms): 136 to 1,190 s each on 16 vCPUs (AMD EPYC, Intel Xeon).", "HSE06 single point, 4 runs (173 atoms): 491 to 932 s each on 16 vCPUs (AMD EPYC, Intel Xeon)."]}